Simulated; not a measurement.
{"formula": "TiCr2B4", "space_group": "Immm", "property": "magnetocrystalline anisotropy and orbital moments", "method": {"name": "r²SCAN with spin–orbit coupling, in the projected form, by second variation, summed by tetrahedra", "program": "dft", "known_error": "On 20 ferromagnetic metals in our tests, given their measured structures and orders, it had the measured easy direction for 16 and the anisotropy constant within a factor of two for 10, but another order can reverse its sign. r²SCAN has no unique form for spins that can tilt. On 60 random magnets with small cells, in the DFT code but with smearing, older PAW data and coarser k-meshes, the spin–orbit part in its multicollinear form, which we trust less, differed from the projected form's by a median of 21%, and had the other sign for 6. In the projected form, second variation came within 10% of self-consistent runs for 56 of the 58 of those that had both."}, "notes": ["In the calculated order, spins are opposed in half of the Cr–Cr pairs at 2.69 Å and in all at 2.97 Å. The real crystal's pattern can be another.", "The anisotropy is for 0 K, and includes the dipolar energy. We haven't tested the orbital moments against measurements.", "The remaining notes are on the crystal's structure and ground state.", "r²SCAN puts the magnetic metals Cr, Fe and Co too low in energy beside many of their compounds, so one that has been made can seem unstable, most of all where that element is among its competing phases.", "r²SCAN can give a metal moments that are too large, or that the real one lacks, and can choose the wrong order."], "caution": "The crystal's structure or ground state is in some doubt; see the notes after the results.", "values": {"anisotropy_constant_MJ_per_m3": 0.12, "anisotropy_energy_meV_per_magnetic_atom": 0.022, "easy_axis": "[1 0.78 0]", "hard_axis": "[−0.84 1 0]", "direction_is_clear_of_the_k_point_error": true, "orbital_moments_μB": {"spins along [1 0.78 0]": {"Cr": -0.012}, "spins along c": {"Cr": -0.009}}}, "structure": {"cell": {"a": 2.972, "b": 3.097, "c": 12.979}, "sites": [["Ti", "2a", 0, 0, 0], ["Cr", "4j", 0.5, 0, 0.1873], ["B", "4i", 0, 0, 0.4317], ["B", "4j", 0.5, 0, 0.3593]], "relaxed_in": "r²SCAN", "starting_structure": "a calculated one from the Alexandria database"}, "ground_state": {"method": "r²SCAN", "program": "dft", "energy_above_hull_meV_per_atom": 55, "magnetic_order": "antiferromagnetic"}, "notes_on_the_results": {"notes": ["Spin–orbit coupling is added to the collinear state by second variation. In r²SCAN the spin moments within atomic spheres are Cr ±1.34 μB.", "The easiest direction is [1 0.78 0]. Spins along c cost 0.0222 meV per magnetic atom more, and along [−0.84 1 0], the hardest, 0.1456. The barrier between the first two is K = 0.119 MJ/m³, to within about 0.015 from the k-points and how they are summed. The order has less symmetry than the crystal, and this is for the domain whose spins are reversed by the shortest step along [1 −1 1] and kept by that along [111].", "In meV per magnetic atom, the energy along c less that along [1 0.78 0] is made of +0.0232 from spin–orbit coupling in second variation with smearing, −0.0018 from removing the smearing and +0.0009 from the dipolar fields between the atoms (without a sample's shape). Half the change in each element's spin–orbit energy is Ti +0.0008, Cr +0.0221, B +0.0000. That splits what two elements cause together equally between them, and would add up to the first part if second order were exact.", "Orbital moments are means over a site's atoms, projected on orthogonalised (Löwdin) atomic orbitals, in second variation, and positive where parallel to the atom's spin.", "The dipolar part is summed over the spin density of the run without spin–orbit coupling. It leaves out each atom's field on itself, taking an atom to be all the points that lie nearest to it. With touching spheres as the atoms, it would be +0.0017 meV per magnetic atom, in place of +0.0009.", "In its projected form, r²SCAN sees the spin density only along the direction that is being tested, so a tilt of the spins away from that direction has no exchange field.", "The finest k-mesh has 2,688 points. The directions' energies are summed on it by tetrahedra, which have no smearing but converge more slowly with the k-mesh. The density, the spin and orbital moments and the elements' shares have a Gaussian smearing of 0.1 eV. The PAW data and the cutoff, of 528 eV, are the defaults of the DFT code.", "The remaining notes are on the crystal's structure and ground state.", "In its magnetic order, a distortion strains the crystal by up to 0.3%, which is averaged out in the structure that is given."]}, "run_times": {"this_property": ["r²SCAN single point (14 atoms, 336 k-points, spin-polarised): 52 s on 4 vCPUs (Intel Xeon).", "NumPy and SciPy, dipolar sum over the spin density: 8 s on 4 vCPUs (Intel Xeon).", "r²SCAN single point with force-theorem magnetic anisotropy, continued from the converged state (14 atoms, 336 k-points, 2,688-point k-mesh for the non-self-consistent bands, spin-polarised): 8.1 min on 4 vCPUs (Intel Xeon).", "Together these used 36 vCPU-minutes."]}}